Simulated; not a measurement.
{"formula": "Fe2PdSe4", "space_group": "C2/m", "property": "orbital make-up of the electronic states", "method": {"name": "r²SCAN, with Löwdin's projections of the states", "program": "our DFT code", "known_error": "In our tests on 61 crystals, our DFT code and VASP agreed within 0.05 eV on a centre and 1 point on a share nine times in ten, but another choice of orbitals often changes a share by 10 to 60% of itself, and typically moves a centre by 0.1 eV, or by 0.3 for an early metal's d and 0.7 for a metal's p."}, "notes": ["Our DFT code projects the states on free atoms' orbitals, made orthogonal by Löwdin's method, and our own script averages over energy, so counts and shares are approximate.", "A shell's centre is the mean energy of the middle 80% of its filled states, over all its element's atoms, and its marks are the means around their 10% and 90% points. Its count includes its share of the bonds, so a formally empty shell has one too.", "Energies are from the Fermi level, and states are counted down to −12 eV, or −17 for Se 4p. A shell may have gaps between its marks, so its centre is a mean and needn't be a level. Weight in a distant band can pull a mark far out, and the centre too.", "Densities of states are of both spins, and are converged to about 5%, except beside narrow peaks and in dips. Those at the Fermi level are averaged over about 0.1 eV, so beside a steep edge they take in its tail.", "The rest of the states lies in shells that aren't named, such as most elements' outer s, or in no orbital, as between the atoms. Most metals' empty p shells aren't projected on, so their neighbours' counts and shares take in part of that weight.", "These states are calculated without spin–orbit coupling, which would split Se 4p.", "The remaining notes are on the crystal's structure and ground state.", "Without a U, r²SCAN can turn an insulating sulfide or selenide with moments into a metal, as r²SCAN did GaV₄S₈ in our tests, though most such metals had no gap in HSE06 either.", "r²SCAN can give a metal moments that are too large, or that the real one lacks, and can choose the wrong order."], "values": {"filled_shells": {"Fe 3d": {"electrons_per_atom": 6.4, "centre_eV": -3.72, "lower_mark_eV": -5.3, "upper_mark_eV": -0.9}, "Pd 4d": {"electrons_per_atom": 9.0, "centre_eV": -3.28, "lower_mark_eV": -5.3, "upper_mark_eV": -1.4}, "Se 4p": {"electrons_per_atom": 4.6, "centre_eV": -3.65, "lower_mark_eV": -6.0, "upper_mark_eV": -0.9}}, "states_at_the_fermi_level_per_eV_per_atom": 0.61, "mean_states_per_eV_per_atom_in_ranges_from_the_fermi_level": {"−1.5 to 0 eV": 0.59, "−0.3 to 0 eV": 0.57, "0 to 0.3 eV": 0.5, "0 to 1.5 eV": 0.76}, "shares_at_the_fermi_level_percent": {"Fe 3d": 52, "Se 4p": 34, "Pd 4d": 9, "the rest": 5}, "states_at_the_fermi_level_per_eV_per_atom_of_its_element": {"Fe 3d": 1.11, "Pd 4d": 0.37, "Se 4p": 0.36}}, "structure": {"cell": {"a": 12.907, "b": 3.63, "c": 6.334, "beta": 115.83}, "sites": [["Fe", "4i", 0.2594, 0, 0.3054], ["Pd", "2a", 0, 0, 0], ["Se", "4i", 0.1132, 0, 0.4508], ["Se", "4i", 0.3565, 0, 0.0159]], "relaxed_in": "r²SCAN", "starting_structure": "a calculated one from the Alexandria database"}, "ground_state": {"method": "r²SCAN", "program": "our DFT code", "energy_above_hull_meV_per_atom": 82, "magnetic_order": "antiferromagnetic"}, "notes_on_the_results": {"notes": ["Within 1.5 eV of the Fermi level the density of states, per eV and atom and averaged over about 0.1 eV, is highest (1.28) at +0.95 eV. It stays above half of that from +0.48 to +1.28 eV. Within 1.5 eV of the Fermi level it is lowest (0.17) at +1.45 eV."]}, "run_times": {"this_property": ["Our DFT code, r²SCAN single point with density of states (14 atoms, 180 k-points, 1,188-point k-mesh for the density of states, spin-polarised): 2.7 min on 16 vCPUs (AMD EPYC)."]}}